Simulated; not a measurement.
{"formula": "LaPd8Ga4", "space_group": "I4/mmm", "property": "relaxed structure and formation energy", "method": {"name": "r²SCAN", "program": "dft", "known_error": "On alloys and other crystals with few anions or none in our tests, it missed measured formation enthalpies by 0.05 eV per atom and volumes by 1.5% on average. Its competing phases and elements may have used any of our builds. Put on one zero, their energies agreed within 0.13 meV per atom in nine of ten, but about one magnetic run in fifty ended in another state."}, "notes": ["A learned potential took the relaxation's first steps, and DFT finished it. No distortion of lower symmetry was looked for, except any that an order of spins or orbitals brings, so the crystal may be unstable against one.", "The hull is built from a list of measured and predicted phases of these elements, in the same method. Most of those were relaxed by a learned potential and then loosely by DFT, which in a few left the potential's cell as it was.", "In our tests the cohesive energies of 22 transition metals missed by 0.4 eV per atom on average, and a compound carries its elements' errors in proportion.", "The states at the Fermi level are averaged over about 0.1 eV.", "A label such as Pd1 counts that element's sites, in the structure's order.", "The formation energy is relative to double hcp La, fcc Pd (ferromagnetic in r²SCAN, unlike the real metal; the moments lower that metal by about 10 meV per Pd atom) and α-Ga.", "Our list of phases has no other structure of this formula, so none was compared."], "structure": {"cell": {"a": 8.829, "c": 5.38}, "sites": [["La", "2a", 0, 0, 0], ["Pd", "8i", 0.3386, 0, 0], ["Pd", "8j", 0.2742, 0.5, 0], ["Ga", "8f", 0.25, 0.25, 0.25]], "relaxed_in": "r²SCAN", "before_relaxation": {"source": "a calculated one from the Alexandria database", "space_group": "I4/mmm", "cell": {"a": 8.908, "c": 5.426}, "sites": [["La", "2a", 0, 0, 0], ["Pd", "8i", 0.3381, 0, 0], ["Pd", "8j", 0.2749, 0.5, 0], ["Ga", "8f", 0.25, 0.25, 0.25]]}}, "values": {"formation_energy_eV_per_atom": -0.695, "energy_above_hull_meV_per_atom": 58, "cohesive_energy_eV_per_atom": 4.39, "band_gap_eV": 0.0, "states_at_fermi_level_per_eV_per_atom": 0.44, "unenhanced_sommerfeld_coefficient_mJ_per_K2_per_mol_of_atoms": 1.04, "density_g_per_cm3": 10.05, "volume_Å3_per_atom": 16.13, "magnetic_order": "none", "dimensions_of_bonding": 3, "is_polar": false, "nearest_neighbours_Å": {"Pd–Ga": 2.59, "La–Pd": 2.99}, "neighbours": {"La": "12 Pd (4 at 2.99 and 8 at 3.35 Å) and 8 Ga at 3.40 Å", "Pd1": "4 Ga at 2.70 Å, 9 Pd (5 at 2.81 to 2.87 and 4 at 3.36 Å) and 1 La at 2.99 Å", "Pd2": "4 Ga at 2.59 Å, 6 Pd (2 at 2.81, 2 at 2.82 and 2 at 2.87 Å) and 2 La at 3.35 Å [distorted icosahedron]", "Ga": "8 Pd (4 at 2.59 and 4 at 2.70 Å), 2 Ga at 2.69 Å and 2 La at 3.40 Å [icosahedron]"}, "lowest_mixture_of_other_formulas": [{"formula": "LaPd6Ga4", "space_group": "P-6m2", "share_of_atoms": 0.423, "formation_energy_eV_per_atom": -0.795, "structure_is_from": "Alexandria"}, {"formula": "Pd2Ga", "space_group": "Pnma", "share_of_atoms": 0.346, "formation_energy_eV_per_atom": -0.645, "structure_is_from": "the Materials Project"}, {"formula": "LaPd4Ga", "space_group": "Cmmm", "share_of_atoms": 0.231, "formation_energy_eV_per_atom": -0.835, "structure_is_by_analogy": true}], "energy_above_that_mixture_meV_per_atom": 58}, "notes_on_the_results": {"notes": ["No lower state came from starting with parallel spins."]}, "run_times": {"relaxation_and_ground_state": ["The learned potential PET-MAD, first guess at the structure, which DFT may not use (13 atoms): 11 s on 4 vCPUs (Intel Xeon).", "r²SCAN single point, 5 runs (13 atoms): from 11 s (160 k-points, spin-polarised, light settings) to 44 s (500 k-points) on 4 vCPUs (Intel Xeon), summing to 2.3 min.", "r²SCAN relaxation, 2 runs (13 atoms): 9 s (180 k-points, 5 steps) and 16 s (500 k-points, 4 steps) on 16 vCPUs.", "r²SCAN single point with band energies (13 atoms, 256 k-points, bands at 139 k-points): 12 s on 16 vCPUs (AMD EPYC).", "Together these used 20 vCPU-minutes."]}}